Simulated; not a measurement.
{"formula": "LiB2N2H11", "space_group": "P2_1/c", "property": "Seebeck coefficient against doping and temperature", "of": {"carriers": "holes"}, "method": {"name": "Boltzmann equation at a constant relaxation time, on HSE06's bands with spin–orbit coupling, as our own script fitted them to its levels and r²SCAN's", "program": "The DFT code and BoltzTraP2 26.3.1", "known_error": "In our only tests with gaps over 1 eV in r²SCAN, on three oxides and TiCoSb, whose gaps reach 2.2 eV, it fell short of all 14 measured coefficients, typically by a third. Our checks add no k-points between the lines that a note describes, so a value can occasionally be off by several times what they show, above all where many bands cross near an edge, as in a supercell."}, "notes": ["Each mass is that of one parabolic band with as many holes and the same conductivity or Seebeck coefficient.", "While one sign of carrier conducts, the coefficient depends on how the relaxation time changes with energy, and not on its length. The second set of values has scattering in proportion to the density of states, which in doped crystals missed measurements by more, nearly always falling short, and sometimes had the wrong sign.", "Doping only moves the Fermi level in the static crystal's bands, which is crude at 10²¹ per cm³. Phonon drag and polarons are left out, and whether the crystal can be so doped or so heated isn't calculated.", "The remaining notes are on the crystal's structure and ground state.", "The gap in r²SCAN+rVV10 is typically 20 to 30% too narrow, by our tests."], "caution": "Some of these results are doubtful; see the notes after them.", "values": {"net_doping_per_cm3": [1e+18, 1e+19, 1e+20, 1e+21], "seebeck_coefficient_microvolt_per_K": {"300 K": [736, 537, 341, 160], "600 K": [806, 608, 409, 212], "900 K": [829, 630, 432, 231]}, "seebeck_coefficient_with_scattering_by_density_of_states_microvolt_per_K": {"300 K": [703, 505, 311, 151], "600 K": [810, 612, 415, 225], "900 K": [847, 648, 450, 252]}, "seebeck_coefficient_by_axis_microvolt_per_K": {"best conducting": {"300 K": [744, 546, 350, 171], "600 K": [814, 615, 417, 218], "900 K": [833, 634, 436, 234]}, "second": {"300 K": [720, 521, 324, 132], "600 K": [784, 586, 388, 192], "900 K": [820, 621, 423, 226]}, "third": {"300 K": [677, 478, 280, 81], "600 K": [722, 523, 324, 120], "900 K": [744, 546, 347, null]}}, "conductivity_over_relaxation_time_1e18_per_ohm_m_s": {"300 K": [0.0076, 0.076, 0.75, 7.0], "600 K": [0.0071, 0.071, 0.71, 7.0], "900 K": [0.0069, 0.069, 0.69, 6.8]}, "conductivity_over_relaxation_time_by_axis_1e18_per_ohm_m_s": {"best conducting": {"300 K": [0.017, 0.17, 1.7, 16], "600 K": [0.017, 0.17, 1.7, 17], "900 K": [0.017, 0.17, 1.7, 17]}, "second": {"300 K": [0.0049, 0.049, 0.48, 4.2], "600 K": [0.0038, 0.038, 0.38, 3.5], "900 K": [0.0034, 0.034, 0.34, 3.3]}, "third": {"300 K": [0.0012, 0.012, 0.11, 0.77], "600 K": [0.00061, 0.006, 0.059, 0.46], "900 K": [0.00039, 0.0039, 0.038, null]}}, "fermi_level_below_the_valence_band_top_eV": {"300 K": [-0.16, -0.1, -0.04, 0.04], "600 K": [-0.37, -0.25, -0.13, 0.0], "900 K": [-0.59, -0.41, -0.23, -0.04]}, "conductivity_mass_in_electron_masses": {"300 K": [3.7, 3.7, 3.8, 4.0], "600 K": [4.0, 4.0, 4.0, 4.0], "900 K": [4.1, 4.1, 4.1, 4.2]}, "seebeck_mass_in_electron_masses": {"300 K": [6.5, 6.5, 6.5, 6.7], "600 K": [5.6, 5.6, 5.6, 5.3], "900 K": [4.5, 4.5, 4.5, 4.2]}, "highest_power_factor_over_relaxation_time_1e10_W_per_m_K2_s": {"300 K": 18, "600 K": 31, "900 K": 36}, "doping_at_that_power_factor_per_cm3": {"300 K": 1e+21, "600 K": 1e+21, "900 K": 1e+21}, "seebeck_coefficient_at_that_power_factor_microvolt_per_K": {"300 K": 160, "600 K": 212, "900 K": 231}, "gap_of_these_bands_eV": 6.36}, "structure": {"cell": {"a": 6.765, "b": 14.346, "c": 5.021, "beta": 99.48}, "sites": [["Li", "4e", 0.0903, 0.0828, 0.1999], ["B", "4e", 0.0611, 0.587, 0.7746], ["B", "4e", 0.4291, 0.1445, 0.0994], ["N", "4e", 0.0038, 0.6516, 0.9945], ["N", "4e", 0.4554, 0.1237, 0.7967], ["H", "4e", 0.0828, 0.2055, 0.5883], ["H", "4e", 0.0827, 0.0367, 0.821], ["H", "4e", 0.1185, 0.6282, 0.5842], ["H", "4e", 0.129, 0.6834, 0.0942], ["H", "4e", 0.1971, 0.5344, 0.8751], ["H", "4e", 0.2746, 0.1891, 0.0933], ["H", "4e", 0.344, 0.0818, 0.7011], ["H", "4e", 0.4105, 0.5925, 0.7158], ["H", "4e", 0.419, 0.0707, 0.2159], ["H", "4e", 0.4278, 0.6893, 0.2921], ["H", "4e", 0.4528, 0.1842, 0.6884]], "relaxed_in": "r²SCAN+rVV10", "starting_structure": "a calculated one from the Materials Project"}, "ground_state": {"method": "r²SCAN+rVV10", "program": "dft", "energy_above_hull_meV_per_atom": 42, "magnetic_order": "none"}, "notes_on_the_results": {"notes": ["The bands are r²SCAN's, corrected by a fit to HSE06's own levels at 36 k-points. Near the edges the fit misses a point that is left out of it by about 1 meV, on average.", "The bands have a gap of 6.36 eV, against a gap of 5.40 eV in r²SCAN with spin–orbit coupling.", "The sums count the calculated bands' states within 1.2 eV of the band edges, with BoltzTraP2's limit on the Fermi function's argument (fd._FD_XMAX) set to 60. For the second set, our script finds the mean squared velocity at each energy in bins of 0.005 meV, on up to eight randomly shifted k-meshes.", "BoltzTraP2 interpolated the bands from 1,494 k-points that symmetry leaves distinct, and misses further points near the edges by about 1 meV. The crystal's lattice planes lie up to 14.3 Å apart, so each k-point near a band edge was put on a line of 16 across the zone, at right angles to those planes. As a check, the sums were repeated with lines of half as many, and with a Fourier series that is smoother from one line to the next, each time with other random shifts. That changes the given tables of Seebeck coefficients and conductivities by 5% or less, with a coefficient's size taken as at least 86 μV/K and at most 500. The values along an axis are null wherever it conducts under 2% as well as the best, since the fit's errors of a few meV can exceed the bands' own dispersion along it.", "The values without an axis are for grains of all orientations side by side. In so low a symmetry the axes are the conductivity's principal ones, which are found anew at each doping and temperature. It can conduct under 5% as well along the third as it does at best, so the coefficient there is of little use.", "The highest power factor is sought among the dopings of 10¹⁷ to 10²¹ per cm³ that give the coefficient the carriers' own sign, and leave the Fermi level within 0.5 eV of the gap. At 300, 600 and 900 K it is still rising at one of those limits."]}, "run_times": {"this_property": ["r²SCAN single point, 2 runs (64 atoms): 6 s (20 k-points) and 13 s (80 k-points) on 16 vCPUs (AMD EPYC).", "r²SCAN single point with band energies, 3 runs (64 atoms, 20 k-points): from 10 s (bands at 31 k-points) to 23 s (bands at 64 k-points) on 16 vCPUs (AMD EPYC), summing to 44 s.", "r²SCAN+SOC single point with band energies, 7 runs (64 atoms, 20 k-points): from 18 s (bands at 6 k-points) to 83 s (bands at 91 k-points) on 16 vCPUs, summing to 6.0 min.", "Gaussian-process model of a hybrid's correction to the bands, 3 runs: 2 s each on 4 vCPUs (AMD EPYC), summing to 6 s.", "HSE06+SOC single point with band energies, 2 runs (64 atoms, 10 k-points, light settings): 67 s (bands at 12 k-points) and 83 s (bands at 18 k-points) on 32 vCPUs (AMD EPYC).", "r²SCAN+SOC single point with band energies, 11 runs (64 atoms, 20 k-points): from 2.4 min (bands at 105 k-points) to 7.0 min (bands at 104 k-points) on 16 vCPUs (Intel Xeon), summing to 36 min.", "BoltzTraP2, band interpolation and Boltzmann transport, 3 runs (64 atoms, 11 bands): from 18 s (780 irreducible k-points) to 51 s (1,494 irreducible k-points) on 4 vCPUs (AMD EPYC), summing to 1.8 min.", "Together these used 13 vCPU-hours."]}}